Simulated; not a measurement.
{"formula": "CsYAs2S7", "space_group": "C2", "property": "effective masses", "method": {"name": "r²SCAN+rVV10 without spin–orbit coupling or phonons, as the bare bands' conductivity masses, averaged over each edge's carriers at 300 K", "program": "The DFT code and BoltzTraP2 26.3.1", "known_error": "In our tests against HSE06 with spin–orbit coupling, r²SCAN's mean masses were 8% off for the electrons of 12 semiconductors and 13% off for the holes of nine, which were mostly too light."}, "notes": ["A carrier's mass is the harmonic mean over directions.", "The distance to the next band is the least at one k-point, among the states within 0.1 eV of the edge.", "The remaining notes are on the crystal's structure and ground state.", "The gap in r²SCAN+rVV10 is typically 20 to 30% too narrow, by our tests."], "structure": {"cell": {"a": 9.208, "b": 10.254, "c": 6.648, "beta": 99.16}, "sites": [["Cs", "2a", 0, 0, 0], ["Y", "2b", 0, 0.6186, 0.5], ["As", "4c", 0.1924, 0.2656, 0.5973], ["S", "2b", 0, 0.128, 0.5], ["S", "4c", 0.1226, 0.4273, 0.7616], ["S", "4c", 0.1631, 0.6468, 0.1924], ["S", "4c", 0.2083, 0.7968, 0.6692]], "relaxed_in": "r²SCAN+rVV10", "starting_structure": "a calculated one from the Open Quantum Materials Database"}, "values": {"electron_mass_mₑ": 0.58, "electron_masses_by_direction_mₑ": {"at 8° from the normal to the bc plane": 0.36, "along b": 0.5, "at 8° from c": 2.8}, "electron_density_of_states_mass_mₑ": 0.73, "effective_density_of_conduction_states_at_300_K_per_cm3": 1.6e+19, "conduction_bottom_at": "Γ", "distance_to_the_next_conduction_band_eV": 0.57, "hole_mass_mₑ": 2.9, "hole_masses_by_direction_mₑ": {"at 19° from [10−1]": 2.3, "along [101]": 3.3, "along b": 3.3}, "hole_density_of_states_mass_mₑ": 2.9, "effective_density_of_valence_states_at_300_K_per_cm3": 1.2e+20, "valence_top_at": "Γ", "distance_to_the_next_valence_band_eV": 0.08}, "ground_state": {"method": "r²SCAN+rVV10", "program": "dft", "energy_above_hull_meV_per_atom": 54, "magnetic_order": "none"}, "run_times": {"this_property": ["r²SCAN+rVV10 single point with band energies, 6 runs (11 atoms, 36 k-points): from 17 s (bands at 89 k-points) to 61 s (bands at 320 k-points) on 16 vCPUs (Intel Xeon), summing to 3.4 min.", "BoltzTraP2, band interpolation and Boltzmann transport (11 atoms, 6 bands, 655 irreducible k-points): 22 s on 4 vCPUs (AMD EPYC).", "Together these used 56 vCPU-minutes."]}}